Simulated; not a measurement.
{"formula": "HgPdF5", "space_group": "C2/c", "property": "a calculation that gave no result", "of": {"calculation": "a fit to the energies of spin orders", "settings": {"transition": "Néel"}}, "method": {"name": "a fit to the energies of spin orders, for the crystal as relaxed in r²SCAN", "program": "The DFT code for the ground state"}, "notes": ["The remaining notes are on the crystal's structure and ground state.", "r²SCAN can choose the wrong magnetic order, or give one to a crystal that really has none."], "caution": "Some of these results are doubtful; see the notes after them.", "structure": {"cell": {"a": 8.727, "b": 6.187, "c": 8.27, "beta": 113.98}, "sites": [["Hg", "4e", 0, 0.4698, 0.25], ["Pd", "4a", 0, 0, 0], ["F", "4e", 0, 0.0852, 0.25], ["F", "8f", 0.0705, 0.2999, 0.993], ["F", "8f", 0.2286, 0.1036, 0.6313]], "relaxed_in": "r²SCAN", "starting_structure": "a calculated one from the Alexandria database"}, "ground_state": {"method": "r²SCAN", "program": "dft", "energy_above_hull_meV_per_atom": 32, "magnetic_order": "antiferromagnetic"}, "notes_on_the_results": {"notes": ["Those differ slightly, which adds to the error of any difference between the runs, and can by itself fail a check.", "The calculation in r²SCAN gave no ordering temperature. The couplings were to be fitted to the energies of collinear orders. 16 runs were made, in cells of up to 28 atoms, of which 11 are left out, for moments that changed their sizes or directions. The k-meshes have 48 to 98 points. That leaves too few to fix the couplings, so there are no values. Spins that turn over or change size with their order don't follow a Heisenberg model.", "The remaining notes are on the crystal's structure and ground state.", "Without a U, the gap in r²SCAN of a compound with moments on an open d shell can be several times too narrow."]}, "run_times": {"this_calculation": ["r²SCAN single point, 13 runs (spin-polarised): from 8 s (28 atoms, 48 k-points) to 33 s (28 atoms, 60 k-points) on 16 vCPUs, summing to 4.8 min.", "r²SCAN single point, 2 runs (14 atoms, 98 k-points, spin-polarised): 26 to 27 s each on 4 vCPUs (Intel Xeon).", "r²SCAN single point, 9 runs (28 atoms, 60 k-points, spin-polarised): 73 s to 4.6 min each on 16 vCPUs, summing to 20 min.", "Together these used 6.6 vCPU-hours."]}}